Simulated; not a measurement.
{"formula": "Ge", "space_group": "P6_3/mmc", "property": "point defect", "of": {"defect": "Ge vacancy"}, "method": {"name": "HSE06 supercell at one k-point, with the atoms held where r²SCAN left them after a search in PBEsol, and corrected for its size", "program": "VASP 6.6.1, with our DFT code for the band gap and the permittivities, our DFT code for the step to the valence-band top, and pydefect 0.10.1 for the correction", "known_error": "This sort of defect wasn't checked systematically, but donors' levels deeper than 0.1 eV were 0.3 eV from measured ones on average, and anion vacancies' 0.5 eV; those tests had no host whose gap r²SCAN closes. Any check of this hybrid's levels against measurement, here or in the notes, used r²SCAN's step from the supercell's highest filled level to the valence-band top. None was repeated with the hybrid's own step, which is used here. That step is calculated in our DFT code, and is taken to be the same in VASP."}, "notes": ["In silicon so small a cell misses the pairing of the vacancy's bonds, so +1 comes out stable, which it isn't, and in r²SCAN the levels were 0.4 eV off.", "Charges from +2 to −4 were calculated, in a supercell of 48 atoms whose images lie 10.4 Å apart. There, at one mean-value k-point, away from Γ, VASP relaxed 16 defect structures with PBEsol, and then, with r²SCAN, the best at each charge that the defect held. A relaxation stops, often at its first step in the second functional, once it is predicted to gain under 4 meV more in the first or 8 meV in the second, and that gain is counted. One that runs out of steps may have up to 50 meV left. The size correction (after Kumagai and Oba) uses a static permittivity of 13.9 to 15.6 by axis, from our DFT code's perturbation theory with r²SCAN. That functional gives this crystal a direct gap of only 0.10 eV, so the permittivity is a rough one, from a coarse k-mesh that avoids the points of high symmetry."], "caution": "Some of these results are doubtful; see the notes after them.", "values": {"host_band_gap_eV": 0.39, "stable_charges": [0, -1, -2], "further_charges_may_be_stable": true, "transition_levels": [{"charges": "0/-1", "above_valence_band_eV": null, "below_conduction_band_eV": null}, {"charges": "-1/-2", "above_valence_band_eV": null, "below_conduction_band_eV": null}]}, "structure": {"cell": {"a": 3.996, "c": 6.603}, "sites": [["Ge", "4f", "1/3", "2/3", 0.063]], "relaxed_in": "r²SCAN", "starting_structure": "a calculated one from the Materials Project"}, "ground_state": {"method": "r²SCAN", "program": "our DFT code", "energy_above_hull_meV_per_atom": 16, "magnetic_order": "none"}, "notes_on_the_results": {"notes": ["VASP then ran HSE06 on three of the defect's structures and on the perfect cell, with the atoms held. Those are the states that were stable in r²SCAN or might become so, and the hybrid hasn't tested any other charge. The valence-band top is the perfect cell's highest level, moved by HSE06's own step from its k-point to the true top, and the gap of 0.4 eV is HSE06's by our DFT code. The step from the perfect cell's highest filled level to the valence-band top is 0.58 eV, by two HSE06 runs in our DFT code on r²SCAN's structures: the perfect supercell at its one k-point, and the crystal's own cell on a k-mesh. Having only one k-point shifts that level, usually downwards through the exact exchange, and counting the step from it cancels that error.", "A carrier is widely spread in the hybrid. In so small a cell its exchange with itself and the size correction then make its level too deep, so that isn't settled. In our tests such acceptors came out 0.15 to 0.35 eV deeper than measured.", "As the Fermi level rises through the gap, the defect's charge goes from 0 to −1, then −2. (0/−1) isn't settled: at a charge of 0, a further hole may well be held like the one before it, but this method can't show by how much. (−1/−2) isn't settled, and came out 0.15 eV above the valence-band top and 0.23 eV below the conduction-band bottom. It isn't known whether the defect can turn positive.", "Counting from the valence-band top, the study from r²SCAN's energies, in the same gap, has (0/−1) shallow, about 0.018 eV from the valence-band top by a hydrogen-like model; (−1/−2) shallow, about 0.074 eV from the valence-band top by a hydrogen-like model.", "At a charge of −1, with one unpaired electron and 33% of the atoms' spin on three Ge, its 4 nearest Ge (at first 2.46 Å away) move about 0.5 Å inwards. At a charge of −2, its 4 nearest Ge (at first 2.46 Å away) move about 0.45 Å inwards.", "At a charge of −1 a carrier has a wide orbital, which in so small a cell gains up to 0.12 eV too much by exchange with itself, so it may be bound that much less.", "That near the conduction-band bottom, and at so high a charge, (−1/−2) may not lie in the gap at all, given the error of the correction for the cell's size.", "The remaining notes are on the crystal's structure and ground state.", "Another structure of this formula, a measured one (COD 9011999) in space group Fd-3m, lies 15 meV per atom below the crystal.", "In r²SCAN, a gap as narrow as this crystal's is often half the real one, or less."]}, "run_times": {"this_property": ["Our DFT code, r²SCAN single point, 2 runs (4 atoms): 5 s (144 k-points) and 12 s (2,890 k-points) on 4 vCPUs (AMD EPYC).", "Our DFT code, HSE06 single point with band energies, 3 runs (4 atoms, 196 k-points): from 17 s (bands at 1 k-point) to 19 s (bands at 3 k-points) on 16 vCPUs (AMD EPYC), summing to 55 s.", "Our DFT code, r²SCAN single point with band energies (4 atoms, 320 k-points, bands at 4 k-points): 4 s on 4 vCPUs (AMD EPYC).", "Our DFT code, r²SCAN DFPT permittivity and Born charges with their ground state (4 atoms, 144 k-points): 2.2 min on 4 vCPUs (AMD EPYC).", "Our DFT code, r²SCAN DFPT Γ-point phonons with their ground state (4 atoms, 144 k-points): 3.0 min on 4 vCPUs (AMD EPYC).", "pydefect, finite-size charge corrections, 19 runs: 2 to 3 s each on 4 vCPUs (AMD EPYC), summing to 45 s.", "Our DFT code, HSE06 single point of the perfect supercell for the step to the valence-band top (48 atoms, 1 k-point): 7 s on 16 vCPUs (Intel Xeon).", "Our DFT code, HSE06 single point with band edges for the step to the valence-band top (4 atoms, 196 k-points): 4 s on 16 vCPUs (Intel Xeon).", "Its runs, timed or not, include those on the perfect crystal, and the semilocal search for the defect's structures."]}}